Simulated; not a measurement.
{"formula": "Nb3SI7", "space_group": "P2_1/c", "property": "relaxed structure and formation energy", "method": {"name": "r²SCAN+rVV10", "program": "our DFT code", "known_error": "On layered crystals in our tests, it missed measured formation enthalpies by 0.08 eV per atom and volumes by 1.9% on average. Its competing phases and elements may have used any of our builds. Put on one zero, their energies agreed within 0.13 meV per atom in nine of ten, but about one magnetic run in fifty ended in another state."}, "notes": ["A learned potential took the relaxation's first steps, and DFT finished it. No distortion of lower symmetry was looked for, except any that an order of spins or orbitals brings, so the crystal may be unstable against one.", "The values with spin–orbit coupling rest on a further run, with no atom moved. All the others leave it out. In our tests on six compounds, our DFT code and VASP differed by 0.01 eV per atom on average in the coupling's effect on the formation energy.", "The hull is built from a list of measured and predicted phases of these elements, in the same method. Most of those were relaxed by a learned potential and then loosely by DFT, which in a few left the potential's cell as it was.", "In our tests the cohesive energies of 22 transition metals missed by 0.4 eV per atom on average, and a compound carries its elements' errors in proportion.", "A label such as Nb1 counts that element's sites, in the structure's order.", "The formation energy is relative to bcc Nb, orthorhombic S₈ and solid I₂.", "A real form can lie above another if it is made at high pressure or temperature. DFT can also misrank two forms, as r²SCAN puts rutile above anatase, and hcp Co above bcc."], "caution": "Some of these results are doubtful; see the notes after them.", "structure": {"cell": {"a": 15.626, "b": 12.502, "c": 7.865, "beta": 99.9}, "sites": [["Nb", "4e", 0.1386, 0.0022, 0.0823], ["Nb", "4e", 0.2923, 0.6101, 0.6334], ["Nb", "4e", 0.2946, 0.1104, 0.1567], ["S", "4e", 0.2452, 0.0111, 0.8944], ["I", "4e", 0.0192, 0.0051, 0.7603], ["I", "4e", 0.1346, 0.7253, 0.576], ["I", "4e", 0.1386, 0.2291, 0.1124], ["I", "4e", 0.2359, 0.5101, 0.921], ["I", "4e", 0.3695, 0.7188, 0.3713], ["I", "4e", 0.3773, 0.2434, 0.933], ["I", "4e", 0.4533, 0.5047, 0.7317]], "relaxed_in": "r²SCAN+rVV10", "before_relaxation": {"source": "a measured one from the Crystallography Open Database", "space_group": "P2_1/c", "cell": {"a": 15.564, "b": 12.441, "c": 7.8, "beta": 99.49}, "sites": [["Nb", "4e", 0.1375, 0.0025, 0.0826], ["Nb", "4e", 0.2925, 0.6111, 0.6307], ["Nb", "4e", 0.2952, 0.1113, 0.16], ["S", "4e", 0.2453, 0.0138, 0.8936], ["I", "4e", 0.0198, 0.0066, 0.7593], ["I", "4e", 0.1346, 0.724, 0.573], ["I", "4e", 0.1391, 0.2281, 0.1189], ["I", "4e", 0.2352, 0.5124, 0.9199], ["I", "4e", 0.3689, 0.7158, 0.3621], ["I", "4e", 0.3783, 0.2462, 0.9386], ["I", "4e", 0.452, 0.5055, 0.7305]]}}, "values": {"formation_energy_eV_per_atom": -0.762, "energy_above_hull_meV_per_atom": 12, "cohesive_energy_eV_per_atom": 3.81, "band_gap_eV": 0.79, "gap_is_direct": false, "least_direct_gap_eV": 0.84, "density_g_per_cm3": 5.26, "volume_Å3_per_atom": 34.4, "magnetic_order": "none", "formation_energy_with_spin_orbit_eV_per_atom": -0.748, "band_gap_with_spin_orbit_eV": 0.74, "least_direct_gap_with_spin_orbit_eV": 0.79, "dimensions_of_bonding": 2, "is_polar": false, "nearest_neighbours_Å": {"Nb–S": 2.41, "Nb–I": 2.82}, "neighbours": {"Nb1, Nb2 and Nb3": "1 S at 2.41 to 2.43 Å, 2 Nb at 2.75 to 2.76 Å and 5 I at 2.82 to 2.96 Å [NbSI₅ octahedron, angles 81 to 105°]", "S": "3 Nb (1 at 2.41, 1 at 2.42 and 1 at 2.43 Å)", "I1": "2 Nb at 2.88 and 2.95 Å (95° apart)", "I2, I3 and I7": "2 Nb at 2.82 to 2.85 Å (58° apart)", "I4": "3 Nb (2 at 2.84 and 1 at 2.85 Å)", "I5 and I6": "2 Nb at 2.88 to 2.96 Å (128° apart)"}, "lowest_mixture_of_other_formulas": [{"formula": "Nb7S2I19", "space_group": "P2_1/c", "share_of_atoms": 0.509, "formation_energy_eV_per_atom": -0.708, "structure_is_from": "the Materials Project"}, {"formula": "Nb3I8", "space_group": "R-3m", "share_of_atoms": 0.4, "formation_energy_eV_per_atom": -0.658, "structure_is_from": "the Materials Project"}, {"formula": "Nb2S3", "space_group": "P6_322", "share_of_atoms": 0.091, "formation_energy_eV_per_atom": -1.361, "structure_is_from": "our own calculations"}], "energy_above_that_mixture_meV_per_atom": -15}, "measured": ["Measured at an unlisted temperature: a = 15.564 Å, b = 12.441 Å, c = 7.800 Å and β = 99.49° (Schmidt and Thiele, Acta Crystallographica C, 1997; COD 2006832). The relaxed volume is 1.6% larger. In the measured cell, the relaxed fractional coordinates put every atom within 0.08 Å of its measured place."], "notes_on_the_results": {"notes": ["Through its 1 S and 5 I, Nb1 shares faces with 2 Nb, and an edge with 1 Nb. Through their 1 S and 5 I, Nb2 and Nb3 each share faces with 2 Nb, and corners with 2 Nb (Nb–I–Nb 128°).", "The strongest bonds, judged by their lengths, form layers, and the shortest contact between those is I–I at 4.00 Å.", "The crystal lies 12 meV per atom above another structure of this formula, one built by analogy with a form of Nb₃TeI₇, in space group P6_3mc. That structure has a formation energy of −0.774 eV per atom and 30.8 Å³ per atom, and is listed with 22 atoms in its primitive cell. On its own mesh of k-points, that structure's gap is 0.7 eV in r²SCAN+rVV10 (a full calculation, which looks between those k-points, may find it up to 1 eV narrower, or closed).", "The relaxed crystal is itself among the listed phases, one from the Materials Project, and the Materials Project or the COD lists a sample in its space group.", "No lower state came from starting with parallel or opposed spins.", "The band gap is indirect, from a point near k = (0, 0.37, 0) to the zone-boundary point k = (0.5, 0, 0). At their nearest, the two edges' k-points lie 0.28 Å⁻¹ apart. The least direct gap lies at a point near k = (0, 0.33, 0). Here k is in the reciprocal axes of the conventional cell.", "At its size, the gap in r²SCAN+rVV10 is typically 20 to 40% too narrow, by our tests, and can be under half the real one."]}, "run_times": {"relaxation_and_ground_state": ["The learned potential PET-MAD, first guess at the structure, which DFT may not use (44 atoms): 13 s on 4 vCPUs (AMD EPYC).", "Our DFT code, r²SCAN+rVV10 single point, 3 runs (44 atoms): from 57 s (12 k-points) to 72 s (12 k-points, light settings) on 4 vCPUs, summing to 3.1 min.", "Our DFT code, r²SCAN+rVV10 single point (44 atoms, 32 k-points): 4 s on one H100 GPU.", "Our DFT code, r²SCAN+rVV10 single point (44 atoms, 12 k-points, spin-polarised, light settings): 94 s on 16 vCPUs (Intel Xeon).", "Our DFT code, r²SCAN+rVV10 relaxation (44 atoms, 16 k-points, 10 steps): 8 s on one H100 GPU.", "Our DFT code, r²SCAN+rVV10 relaxation (44 atoms, 36 k-points, 2 steps): 70 s on 16 vCPUs (Intel Xeon).", "Our DFT code, r²SCAN+rVV10 single point with band energies (44 atoms, 16 k-points, bands at 59 k-points): 3.4 min on 16 vCPUs (Intel Xeon).", "Our DFT code, r²SCAN+rVV10 single point with band energies (44 atoms, 16 k-points, bands at 21 k-points): 4 s on one H100 GPU.", "Our DFT code, r²SCAN+rVV10+SOC single point with band energies (44 atoms, 12 k-points, bands at 15 k-points): 5.5 min on 16 vCPUs (Intel Xeon).", "Together these used 3.3 vCPU-hours and 16 s of an H100."]}}